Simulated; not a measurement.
{"formula": "PNF2", "space_group": "Cmc2_1", "property": "point defect", "of": {"defect": "O on N's site"}, "method": {"name": "HSE06 supercell at one k-point, with the atoms held where r²SCAN+rVV10 left them after a search in PBEsol, and corrected for its size", "program": "VASP 6.6.1, with our DFT code for the band gap and the permittivities, and pydefect 0.10.1 for the correction"}, "notes": ["Charges from +1 to −1 were calculated, in a supercell of 64 atoms whose images lie 9.8 Å apart. There, at one mean-value k-point, away from Γ, VASP relaxed eleven defect structures with PBEsol, and then, with r²SCAN+rVV10, the best at each charge that the defect held. A relaxation stops, often at its first step in the second functional, once it is predicted to gain under 4 meV more in the first or 8 meV in the second, and that gain is counted. One that runs out of steps may have up to 50 meV left. The size correction (after Kumagai and Oba) uses a static permittivity of 2.6 to 4.9 by axis.", "Only the nearest neighbours are listed, so longer bonds may be left out.", "The remaining notes are on the crystal's structure and ground state.", "The gap of a halide in r²SCAN+rVV10 is typically 25 to 35% too narrow, by our tests."], "caution": "Some of these results are doubtful; see the notes after them.", "structure": {"cell": {"a": 8.373, "b": 5.143, "c": 4.907}, "sites": [["P", "4a", 0, 0.144, 0], ["N", "4a", 0, 0.0999, 0.3135], ["F", "8b", 0.1399, 0.3279, 0.9304]], "relaxed_in": "r²SCAN+rVV10", "starting_structure": "a calculated one from the Materials Project"}, "values": {"host_band_gap_eV": 7.66, "stable_charges": [1, -1], "transition_levels": [{"charges": "+1/-1", "above_valence_band_eV": 3.91, "below_conduction_band_eV": 3.75}]}, "ground_state": {"method": "r²SCAN+rVV10", "program": "our DFT code", "energy_above_hull_meV_per_atom": 0, "magnetic_order": "none"}, "notes_on_the_results": {"notes": ["VASP then ran HSE06 on three of the defect's structures and on the perfect cell, with the atoms held. Those are the states that were stable in r²SCAN or might become so, and the hybrid hasn't tested any other charge. The valence-band top is the perfect cell's highest level, moved by r²SCAN's step from its k-point to the true top, and the gap of 7.7 eV is HSE06's by our DFT code.", "As the Fermi level rises through the gap, the defect's charge goes from +1 to −1. (+1/−1) lies 3.91 eV above the valence-band top and 3.75 eV below the conduction-band bottom. It takes more than one electron at once (negative U), and there the charge 0 lies 0.18 eV higher.", "Counting from the valence-band top, the study from r²SCAN+rVV10's energies, in the same gap, has (+1/−1) at 3.85 eV.", "At a charge of +1, it has 2 P at 1.58 Å, where N had 2 P at 1.55 Å. At a charge of −1, it has 1 P at 1.45 Å, where N had 2 P at 1.55 Å (of which 1 P is now 2.75 Å away), and lies 1.3 Å off the site, and one F atom has moved 1.0 Å away from the defect's site.", "HSE06 often makes so wide a gap too narrow, by a few tenths of an eV or, in the widest, by over 2 eV, so levels may lie further from one edge or both than is given, and one just inside the true gap may be missed."], "on_the_method": {"known_error": "Twenty donors' levels were 0.13 eV from measured ones on average, but the eight deeper than 0.1 eV were 0.3 off and the worst 1.2."}}, "run_times": {"this_property": ["Our DFT code, r²SCAN single point, 2 runs (8 atoms): 6 s (96 k-points) and 10 s (392 k-points) on 4 vCPUs (AMD EPYC).", "Our DFT code, r²SCAN single point with band energies, 2 runs (8 atoms, 96 k-points): 6 s (bands at 12 k-points) and 12 s (bands at 113 k-points) on 4 vCPUs (AMD EPYC).", "Our DFT code, HSE06 single point with band energies (8 atoms, 64 k-points, bands at 3 k-points): 26 s on 16 vCPUs (AMD EPYC).", "Our DFT code, r²SCAN single point with band energies (8 atoms, 180 k-points, bands at 4 k-points): 5 s on 4 vCPUs (AMD EPYC).", "Our DFT code, r²SCAN DFPT Γ-point phonons, permittivity and Born charges with their ground state (8 atoms, 96 k-points, further k-points of its own for the field's response): 13 s on 16 vCPUs (AMD EPYC).", "pydefect, finite-size charge corrections, 12 runs: 1 to 3 s each on 4 vCPUs (AMD EPYC), summing to 24 s.", "Its runs, timed or not, include those on the perfect crystal, and the semilocal search for the defect's structures."]}}